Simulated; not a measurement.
{"property": "adsorption energy beyond DFT", "adsorbate": "NH3", "adsorbate_name": "ammonia", "adsorbate_formula": "H3N", "surface": "bare Cu(100)", "series": ["Adsorption of the hydrides of C, N, O and F on bare Cu(100), changing the element", "Adsorption of the hydrides of group 15 on bare Cu(100), changing the element", "Adsorption of NHx on bare Cu(100), changing the number of H", "Adsorption of NH3 on bare Cu, changing the face"], "definition": "The energy of the slab with one adsorbate, less those of the relaxed clean slab and the free adsorbate, so that a negative one means binding. It has no zero-point, thermal or spin–orbit term.", "slab": "The slab was cut from the bulk crystal, with 4 atomic layers. The lowest 2 are held at the bulk's places. Its cell has 64 Cu, and one adsorbate on one side, which is 0.99 per nm².", "structures": "A value beyond DFT is from single points in our DFT code on r²SCAN+rVV10's lattice and structures, and not at its own minimum. The structure with the adsorbate is the lowest found in which it stays whole, from poses that learned potentials proposed. Its N is bonded to 1 Cu of the surface.", "methods": {"RPA": "Exact exchange and the RPA's correlation on PBEsol's orbitals, with PAW, cutoffs of 570 eV for the orbitals and 200 eV for the response, and our DFT code's own corrections for that cutoff and for the mesh. It takes the whole slab, without spin, in a cell 20 Å high, with a shifted 2×2 mesh, and the free adsorbate in a box. The slab has Fermi–Dirac smearing of 0.1 eV.", "the functionals": "Plane-wave PAW DFT in our DFT code, with a dipole correction and Gaussian smearing of 0.2 eV, extrapolated to none. r²SCAN+rVV10 relaxed the slabs at a cutoff of 570 eV with a shifted 2×2 mesh, and their energies are single points with a shifted 4×4 mesh. rev-vdW-DF2, vdW-DF2 and RPBE each relaxed the lowest structure and its references again, with no search of its own (so a looser form may be lower in it) and with the slab scaled to its own lattice, at 510 eV (570 for vdW-DF2). VASP 6.6.1 repeated the main single points at 600 eV, from two starts of the spins and with a free moment. Its slabs had real-space projectors, and each of their starts began with a rough run in RPBE. The free adsorbate is in a box, at Γ with 0.01 eV of smearing. Our DFT code's cutoffs are the middle of a smooth edge, and its single points have its search for lower electronic states. The slab's runs have no spin."}, "known_errors": {"beyond DFT": "Against 16 measured energies of NH₃ and small organic molecules on Cu, Ag, Au and Pt, RPA erred by 0.12 eV (18%) on average, and missed our marks for changes between like cases; r²SCAN+rVV10 erred by 0.22 eV (31%) in the same cases. In tests of convergence alone, a finer mesh or a higher response cutoff moved the RPA by 0.01 eV (1%) on average.", "the functionals": "Against 16 measured energies of NH₃ and small organic molecules on Cu, Ag, Au and Pt, r²SCAN+rVV10 failed our check. It missed them by 0.22 eV on average (31% of their mean), always binding too strongly, and changes between like cases by 0.22 eV (42%). The other methods' errors in the energies were 11% in rev-vdW-DF2, 34% in vdW-DF2 and 55% in RPBE (4 cases). Against the RPA on its own structures, on Cu, Ru, Mo and TiN, r²SCAN+rVV10 bound molecules more strongly by 0.42 eV on average (44%, in 38 cases), and atoms and radicals by 0.45 eV (12%, in 17). rev-vdW-DF2 did so by 21% and 13%. In 70 random cases, two searches that were at least as thorough as this one differed by over 0.05 eV in five (by up to 1.2 eV, or about 50%), and in a sixth only one of them found a minimum with the molecule whole. So a lower structure is missed in a few per cent or more. In 25 cases, 1.3 to 2 times the area moved the energy by 0.02 eV on average (1%), and 0.19 at most. On ten metallic faces two more held layers moved CO's and O's energies by 0.06 eV on average (2%), and by 0.13 at most."}, "adsorption_energy_eV": {"RPA": -0.64, "r²SCAN+rVV10": -0.89, "rev-vdW-DF2": -0.76, "vdW-DF2": -0.57, "RPBE": -0.36}, "agreement": "All the methods agree on the sign.", "structure": {"about": "In Å, from the slab's nearest atom, with z along the outward normal.", "cell_ang": [[10.07, 0.0, 0.0], [0.0, 10.07, 0.0], [0.0, 0.0, 22.0]], "adsorbate": ["N 0.04 0.02 2.07", "H -0.89 0.17 2.45", "H 0.39 -0.86 2.44", "H 0.64 0.76 2.41"], "nearest_atoms_of_the_slab": ["Cu 0.00 0.00 0.00", "Cu -2.55 0.00 -0.16", "Cu 0.00 -2.55 -0.16", "Cu 0.00 2.56 -0.16", "Cu 2.56 0.00 -0.16", "Cu 2.52 2.52 -0.16", "Cu 2.52 -2.52 -0.16", "Cu -2.52 2.52 -0.16", "Cu -2.52 -2.52 -0.16", "Cu 1.24 1.24 -1.87"]}, "run_times": ["the RPA on PBEsol's orbitals, in our DFT code, 2 runs (64 to 68 atoms): 127 to 137 s each on one H100.", "the RPA on PBEsol's orbitals, for the free adsorbate, in our DFT code (4 atoms): 13 s on one H100."]}